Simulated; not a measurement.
{"property": "formation energy and charge levels of a defect in a 2D semiconductor or insulator", "host": "monolayer phosphorene (black phosphorus)", "formula": "P", "defect": "O on a site of P beside a vacancy on a site of P across the layer", "symbol": "O_P–v_P(across)", "series": ["Atoms on a site of P, beside a vacancy on a site of P across the layer, in monolayer phosphorene, with what is put in changing", "Monolayers with O on the site of an atom beside a vacancy on the site of an atom across the layer, with the host changing"], "method": "Plane-wave PAW DFT in our DFT code, on a free-standing monolayer that repeats only in its plane, with no symmetry and no vibrations. r²SCAN+rVV10 made 88 rough relaxations in a cell of 48 sites at one k-point, from different sites, remade bonds, random moves and net spins, and from the lowest neutral shapes among 120 relaxations in a learned potential. The search had no starts from the learned potential PET-MAD. In 3,051 other cases its starts gave a neutral form over 0.1 eV (4% of a typical gap) below the other first starts' in 1.0%, and such a form of another defect in 2.4%. That test covered only neutral states. r²SCAN+rVV10 relaxed the lowest few at each charge in the main cell of 144 sites at Γ, and HSE06, which has no dispersion here, relaxed the lowest few of those, and each charge's shape at the next. r²SCAN+rVV10 also tried HSE06's lowest. rev-vdW-DF2 relaxed only r²SCAN+rVV10's lowest, or failing that HSE06's. Each of these three functionals has its own lattice, which is held. Forces were brought under 0.025 eV/Å. The charges from −2 to +2 were tried. The screened hybrid is a single point on HSE06's structure. It is r²SCAN with a share of exact exchange that follows the sheet's calculated screening, from 7% at short range to 100% at long range. Spin–orbit coupling is only in the values that name it, which are single points with any moment along the normal. Each listed charge's lowest state in the main cell was tested by our DFT code's search for lower electronic states. A charged cell is corrected to a lone defect by our own form of the dielectric-slab correction (after Komsa and others, Phys. Rev. X 4, 031044), with r²SCAN+rVV10's static polarisabilities and the far atoms' potentials.", "lab_check_and_known_error": "This kind missed its lab check for levels, sites and ionisation energies, and passed it for the type of doping. The levels were measured by tunnelling in Mo and W dichalcogenides on substrates, while these sheets are free, and are themselves uncertain by 0.1 to 0.35 eV. With spin–orbit shifts added, HSE06's one-electron levels missed 21 measured depths by 0.30 eV on average (14% of the gap, against a mark of 10%), mostly by being shallower, and ordered 87% of clearly different pairs rightly. Its charge transition levels missed 12 by 0.29 eV (15%), the screened hybrid's by 0.27 (14%), and both ordered only 55% rightly. HSE06 had the measured type of doping in 24 of 26 cases, and the site, shape or spin in 10 of 14, some of them measured on thicker crystals, and two hosts' ionisation energies missed by 3% on average. Before doubtful measurements were set aside those were 25 of 29, 10 of 15 and, for three hosts, 6%. No formation energy was checked against a measurement. In r²SCAN+rVV10, and mostly in Mo and W dichalcogenides, a cell about twice as large moved formation energies and levels by 0.02 eV on average (under 1% of the mean energy or gap), though a shallow carrier's can move by 0.2. In that functional VASP repeated 49 formation energies to 0.02 eV on average (0.7% of their mean size), and 99 levels to under 0.01 eV (0.3% of the gap). In 59 cases from across this kind, a search with three times the starts found an HSE06 state that was over 0.1 eV lower (4% of a typical gap) at 10 of 195 charges, by up to 0.85 eV, though at none in a Mo or W dichalcogenide.", "definitions": "A defect counts as named while its guests stay near their sites and no other atom leaves its own by most of a bond. Other defects of the same atoms, such as swaps, weren't searched in full. Charge transition levels are thermodynamic, between the lowest shapes and spins found at each charge, and include the weakly screened energy of charging a sheet in vacuum. Of the band gaps, only the screened hybrid's and G₀W₀'s have that energy too, so a level just beyond another method's edge (a negative depth) can be inside a free sheet's gap. The screened hybrid's depths can be a few tenths of an eV too large, as its gap is mostly wider than G₀W₀'s and lacks spin–orbit coupling. A substrate or a dielectric would narrow the gap, and make donors and acceptors shallower. A carrier spreads over the cell if its mean weight on the outer half of the atoms is over 60% of that on all. A charge that is only such a carrier isn't counted, and a method that doesn't hold a charge has no value for its levels. A defect that is positive at mid-gap acts as a donor, and one that is negative as an acceptor, while a neutral one may still be a deep trap. There two charges are given where a level lies within 0.1 eV, and a neutral defect's spread carrier counts as given up. The screening length is 2π times the in-plane polarisability. One-electron levels are Kohn–Sham eigenvalues above that method's valence band, aligned by the far atoms with no charge correction. They're among the ten bands on either side of the last filled one, less those that spread over the cell. Without spin or spin–orbit coupling each holds two electrons. HSE06's solid reservoirs have r²SCAN+rVV10's cells, which are scaled to its own minimum unless they hold layers, chains or molecules. In a limit that is rich in one of the host's elements, the monolayer sets the other's, and no further compound is considered. A method in which the monolayer is unstable against its elements has no such limits. Heights count from the bent sheet, and nearest atoms are in Å from the defect's middle, with z along the normal. Moments are Hirshfeld's. A small v is a vacancy.", "notes": ["At the charge +2, r²SCAN+rVV10 didn't hold a further hole at the defect.", "At the charge +1, r²SCAN+rVV10 didn't hold a further hole at the defect.", "In r²SCAN+rVV10 the level to the charge -2 lies well inside the conduction band, and isn't listed."], "host_values": {"lattice_constants_Å": {"HSE06": [3.284, 4.583], "r²SCAN+rVV10": [3.288, 4.587], "rev-vdW-DF2": [3.309, 4.541]}, "bonds_in_HSE06_Å": {"P–P": [2.2, 2.23]}, "band_gap_eV": {"HSE06": 1.6, "screened hybrid": 2.15, "r²SCAN+rVV10": 1.03, "rev-vdW-DF2": 0.78, "r²SCAN+rVV10 with spin–orbit coupling": 1.03, "G₀W₀ from r²SCAN, on HSE06's structure": 2.18}, "valence_band_from_the_vacuum_eV": {"HSE06": -5.46, "screened hybrid": -5.76, "r²SCAN+rVV10": -5.2, "rev-vdW-DF2": -5.16, "r²SCAN+rVV10 with spin–orbit coupling": -5.2}, "static_screening_length_in_r²SCAN+rVV10_Å": 32.4}, "formation_energy_when_neutral_eV": {"from O₂ gas and black P": {"HSE06": 0.05, "r²SCAN+rVV10": -0.1, "rev-vdW-DF2": -0.43}, "with P from the monolayer itself": {"HSE06": 0.07, "r²SCAN+rVV10": 0.08, "rev-vdW-DF2": -0.22}}, "energy_to_part_it_into_its_two_neutral_defects_eV": {"HSE06": 1.18, "r²SCAN+rVV10": 1.0, "rev-vdW-DF2": 1.1}, "charge_with_the_Fermi_level_at_mid_gap": {"HSE06": "0", "screened hybrid": "0", "r²SCAN+rVV10": "0", "rev-vdW-DF2": "0"}, "charges_stable_within_the_gap": {"HSE06": [0, -1], "screened hybrid": [0, -1]}, "charge_transition_levels": [{"transition": "(0/-1)", "from_the_vacuum_eV": {"HSE06": -4.07, "screened hybrid": -4.21, "r²SCAN+rVV10": -4.24, "rev-vdW-DF2": -4.13, "r²SCAN+rVV10 with spin–orbit coupling": -4.24}, "above_the_valence_band_eV": {"HSE06": 1.39, "screened hybrid": 1.54, "r²SCAN+rVV10": 0.96, "rev-vdW-DF2": 1.03, "r²SCAN+rVV10 with spin–orbit coupling": 0.95}, "below_the_conduction_band_eV": {"HSE06": 0.21, "screened hybrid": 0.61, "r²SCAN+rVV10": 0.08, "rev-vdW-DF2": -0.24, "r²SCAN+rVV10 with spin–orbit coupling": 0.08}}], "agreement_of_the_methods": "HSE06, r²SCAN+rVV10 and rev-vdW-DF2 disagree on the sign of the formation energy from the elements, and span 0.48 eV, or 112% of the largest. HSE06, screened hybrid, r²SCAN+rVV10 and rev-vdW-DF2 agree on its charge at mid-gap. From the vacuum, the 4 functionals' (0/-1) levels span 0.17 eV, or 11% of HSE06's gap.", "states": [{"charge": 0, "method": "HSE06", "net_spin_μB": 0, "structure": "One P lies 0.41 Å inwards and 0.91 Å sideways from a site of P, with 3 P at 2.20 and 2.29 (×2) Å. One P lies 0.41 Å inwards and 0.91 Å sideways from a site of P, with 3 P at 2.20 and 2.29 (×2) Å. One O lies 1.04 Å inwards and 1.04 Å sideways from a site of P, with 2 P at 1.67 Å. A site of P is empty.", "Bader_charges_e": ["P +0.04", "P +0.04", "O -1.54"], "one_electron_levels_in_the_gap_eV": {"HSE06": [], "r²SCAN+rVV10 with spin–orbit coupling": []}, "nearest_atoms": ["P -0.79 -0.98 -0.61", "P -0.79 0.98 0.61", "O 1.74 0.00 0.01", "P 2.37 1.36 0.75", "P 2.37 -1.36 -0.74", "P -2.85 -0.35 -1.03", "P -2.85 0.35 1.04", "P -0.89 2.41 -1.17", "P -0.89 -2.41 1.18", "P 4.33 0.40 1.04", "P 4.33 -0.40 -1.02", "P 2.49 2.56 -1.16", "P 2.49 -2.57 1.17", "P 0.74 3.91 -1.07", "P 0.74 -3.91 1.07", "P 0.78 -4.79 -0.99", "P 0.78 4.79 0.99", "P -2.45 3.98 -1.05", "P -2.45 -3.98 1.05", "P -2.48 -4.85 -1.01", "P -2.48 4.85 1.02"], "next_states_found": [{"higher_by_eV": {"HSE06": 0.27}, "net_spin_μB": 0, "structure": "One O lies 0.14 Å inwards and 0.80 Å sideways from a site of P, with 2 P at 1.68 Å. A site of P is empty, and around it P–P is 2.55 Å, against 3.28 Å in the perfect sheet. The two sites are 2.24 Å apart. The sheet bends by 0.1 Å across the cell."}, {"higher_by_eV": {"HSE06": 0.58}, "net_spin_μB": 2, "structure": "One O lies 1.04 Å inwards and 0.88 Å sideways from a site of P, with 2 P at 1.67 Å. From it, that site's other neighbours are 1 P at 3.35 Å. A site of P is empty, and around it P–P is 3.20 Å, against 3.28 Å in the perfect sheet. The two sites are 2.24 Å apart. The sheet bends by 0.2 Å across the cell."}]}, {"charge": -1, "method": "HSE06", "net_spin_μB": 1, "structure": "One O lies 0.14 Å inwards and 0.74 Å sideways from a site of P, with 2 P at 1.68 Å. A site of P is empty, and around it P–P is 3.08 Å, against 3.28 Å in the perfect sheet. The two sites are 2.24 Å apart. The sheet bends by 0.2 Å across the cell.", "largest_moments_μB": ["P 0.33", "P 0.33"], "Bader_charges_e": ["O -1.52"], "one_electron_levels_in_the_gap_eV": {"HSE06": ["0.48: up, filled, 100% on P", "0.33: down, filled, 99% on P"], "r²SCAN+rVV10 with spin–orbit coupling": ["0.21: filled", "0.42: filled"]}, "charge_correction_eV": 0.6, "nearest_atoms": ["O 0.00 0.78 0.91", "P -1.45 1.61 1.06", "P 1.45 1.61 1.06", "P 1.54 -2.30 -1.14", "P -1.54 -2.30 -1.14", "P 1.60 2.37 -1.03", "P -1.60 2.37 -1.03", "P 3.06 0.02 1.03", "P -3.06 0.02 1.04", "P 3.13 -0.79 -1.04", "P -3.13 -0.79 -1.04", "P -1.62 -3.07 0.91"], "next_states_found": [{"higher_by_eV": {"HSE06": 0.27}, "net_spin_μB": 1, "structure": "One O lies 0.96 Å inwards and 0.92 Å sideways from a site of P, with 2 P at 1.65 and 1.68 Å. From it, that site's other neighbours are 1 P at 3.22 Å. A site of P is empty, and around it P–P is 3.21 Å, against 3.28 Å in the perfect sheet. The two sites are 2.24 Å apart."}]}], "lowest_neutral_shapes_of_the_search": [{"method": "r²SCAN+rVV10, roughly, in the small cell", "above_the_lowest_eV": 0.0, "net_spin_μB": 0, "structure": "One O lies 0.15 Å inwards and 0.78 Å sideways from a site of P, with 2 P at 1.70 Å. A site of P is empty, and around it P–P is 2.95 Å, against 3.29 Å in the perfect sheet. The two sites are 2.25 Å apart."}, {"method": "r²SCAN+rVV10, roughly, in the small cell", "above_the_lowest_eV": 0.08, "net_spin_μB": 0, "structure": "One P lies 0.42 Å inwards and 0.89 Å sideways from a site of P, with 3 P at 2.18 and 2.33 (×2) Å. One P lies 0.41 Å inwards and 0.90 Å sideways from a site of P, with 3 P at 2.18 and 2.33 (×2) Å. One O lies 1.05 Å inwards and 1.01 Å sideways from a site of P, with 2 P at 1.69 Å. A site of P is empty."}, {"method": "r²SCAN+rVV10, roughly, in the small cell", "above_the_lowest_eV": 0.27, "net_spin_μB": 2, "structure": "One O lies 1.05 Å inwards and 0.86 Å sideways from a site of P, with 2 P at 1.68 Å. From it, that site's other neighbours are 1 P at 3.39 Å. A site of P is empty, and around it P–P is 3.23 Å, against 3.29 Å in the perfect sheet. The two sites are 2.25 Å apart."}], "run_times": ["r²SCAN+rVV10 single point in our DFT code (48 atoms): 12 s on 4 vCPUs (AMD EPYC).", "r²SCAN+rVV10 rough relaxations of the search, up to eight in turn, in our DFT code, 17 runs (47 atoms): 41 to 954 s each on 4 vCPUs (AMD EPYC 9755).", "relaxations with a learned potential, and not DFT (47 atoms): 4 s on one shared H100.", "r²SCAN+rVV10 single point in our DFT code, 4 runs (143 to 144 atoms): 41 to 172 s each on 16 vCPUs (AMD EPYC, AMD EPYC 9755).", "r²SCAN+rVV10 relaxation in our DFT code, 13 runs (143 atoms): 200 to 691 s each on 16 vCPUs (AMD EPYC 9755, Intel Xeon Platinum 8488C).", "HSE06 single point in our DFT code (144 atoms): 12 s on one H200.", "HSE06 relaxation in our DFT code, 7 runs (143 atoms): 19 to 29 s each on one H100.", "HSE06 search for a lower electronic state in our DFT code, 2 runs (143 atoms): 36 to 40 s each on one H100.", "r²SCAN+rVV10 search for a lower electronic state in our DFT code, 2 runs (143 atoms): 282 to 483 s each on 16 vCPUs (AMD EPYC 9755).", "screened hybrid single point in our DFT code (144 atoms): 36 s on one H200.", "screened hybrid single point with a search for a lower electronic state in our DFT code, 2 runs (143 atoms): 47 to 119 s each on one H100.", "rev-vdW-DF2 single point in our DFT code (144 atoms): 42 s on 16 vCPUs (AMD EPYC).", "rev-vdW-DF2 relaxation with a search for a lower electronic state in our DFT code, 2 runs (143 atoms): 215 to 564 s each on 16 vCPUs (AMD EPYC 9755).", "r²SCAN+rVV10 spin–orbit single point in our DFT code (144 atoms): 17 s on one H200.", "r²SCAN+rVV10 spin–orbit single point with a search for a lower electronic state in our DFT code, 2 runs (143 atoms): 12 to 33 s each on one H100."]}